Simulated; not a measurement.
{"formula": "VMn5Si2", "space_group": "R-3m", "property": "magnetic moments under pressure", "method": {"name": "r²SCAN, from cells of slightly less and more volume with the shape and atoms relaxed, at 0 K", "program": "dft", "known_error": "In our tests of r²SCAN on three strongly magnetic metals, the net moment's fall with pressure was within 12% of the measured one in two of them, but three times too small in YFe₂, and in 29 crystals whose d ln m/d ln V was 1 or more, another meta-GGA found no magnetic order in half, and typically differed by a factor of two in the rest."}, "notes": ["r²SCAN can give V, Cr or Mn moments that are too large, or that the real metal lacks, and may then make it far too soft. In one test, on ten metals in which a third or more of the atoms were of those elements and had at least 1 μB, three bulk moduli were 24 to 43% below the measured ones, and the rest within 18%.", "The remaining notes are on the crystal's structure and ground state.", "r²SCAN can give a metal moments that are too large, or that the real one lacks, and can choose the wrong order.", "r²SCAN's large moments on Mn made several metals' volumes over 5% too large in our tests."], "structure": {"cell": {"a": 3.983, "c": 19.523}, "sites": [["V", "3a", 0, 0, 0], ["Mn", "3b", 0, 0, 0.5], ["Mn", "6c", 0, 0, 0.126], ["Mn", "6c", 0, 0, 0.376], ["Si", "6c", 0, 0, 0.2517]], "relaxed_in": "r²SCAN", "starting_structure": "a guess, made by putting other elements into another crystal's structure, and relaxing or resizing it with learned potentials"}, "values": {"log_moment_slope_with_log_volume": 1.63, "hydrostatic_bulk_modulus_GPa": 227}, "ground_state": {"method": "r²SCAN", "program": "dft", "energy_above_hull_meV_per_atom": 27, "magnetic_order": "ferrimagnetic"}, "notes_on_the_results": {"notes": ["With 2% less and more volume (steps of 0.02 in ln V), and the shape and atoms relaxed, in the same magnetic order, the pressure changes by +4.77 and −4.31 GPa, which is a bulk modulus of 227 GPa. Each 1% of volume changes a by 0.33% and c by 0.35%.", "The integral of the spin density's size, which is 1.01 μB per atom, changes by −3.25% when squeezed and by +3.29% when stretched, so d ln m/d ln V is 1.63."]}, "run_times": {"this_property": ["r²SCAN relaxation in a fixed cell, 5 runs (8 atoms, 1,323 k-points, spin-polarised): from 16 s (3 steps) to 26 s (4 steps) on 16 vCPUs (AMD EPYC), summing to 99 s."]}}